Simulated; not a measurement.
{"formula": "Pb2HgO2Br2", "space_group": "C2/m", "property": "refractive index and optical absorption", "method": {"name": "r²SCAN+rVV10 by independent particles, moved to HSE06's gap, without excitons, local fields, phonons or spin–orbit coupling", "program": "dft", "known_error": "In our tests on 54 crystals with direct gaps over 1.2 eV, it missed the refractive index measured below the gap by 3% on average, while Abbe numbers were about a quarter too high, and absorption near the edge was often only half the measured."}, "notes": ["If p, d or f levels of Pb and Hg form a band edge, spin–orbit coupling mixes them, which can brighten a weak or forbidden transition, though not one that parity forbids, and can shrink the spread between polarisations.", "The onsets share the error of HSE06's gap. In our tests on ten halides of Tl or Pb, HSE06 without spin–orbit coupling missed the measured gap by 0.3 eV on average, either way.", "In our tests on five halides of Tl or Pb, HSE06's gap with the coupling was 0.4 to 1.0 eV narrower than the measured one.", "Coordinates of k are in the reciprocal axes of the conventional cell.", "The remaining notes are on the crystal's structure and ground state.", "The gap in r²SCAN+rVV10 is typically 20 to 30% too narrow, by our tests.", "With spin–orbit coupling a gap in r²SCAN+rVV10 is usually too narrow, so it needn't be nearer the real one than the gap without."], "caution": "Some of these results are doubtful; see the notes after them.", "values": {"refractive_index_at_long_wavelengths": 2.32, "electronic_permittivity": 5.38, "refractive_index_at_589_nm": 2.44, "refractive_index_at_589_nm_by_polarisation": {"nearly perpendicular to the ab plane": 2.38, "along b": 2.43, "at 10° from a": 2.5}, "birefringence_at_long_wavelengths": 0.106, "birefringence_at_589_nm": 0.124, "abbe_number": 15, "onset_of_direct_absorption_at_1_per_μm_eV": 3.44, "onset_above_band_gap_eV": 0.44, "onset_of_direct_absorption_at_10_per_μm_eV": 3.97, "direct_absorption_at_589_nm_per_μm": 0, "efficiency_of_an_ideal_solar_cell_0.5_μm_thick_by_direct_absorption_percent": 1.5}, "structure": {"cell": {"a": 11.871, "b": 3.97, "c": 8.17, "beta": 123.29}, "sites": [["Pb", "4i", 0.1831, 0, 0.7655], ["Hg", "2a", 0, 0, 0], ["O", "4i", 0.1917, 0, 0.0608], ["Br", "4i", 0.4278, 0, 0.6585]], "relaxed_in": "r²SCAN+rVV10", "starting_structure": "a calculated one, made by putting other elements into a structure from the Materials Project or the Crystallography Open Database and relaxing it with the learned potential PET-OMat"}, "ground_state": {"method": "r²SCAN+rVV10", "program": "dft", "energy_above_hull_meV_per_atom": 0, "magnetic_order": "none"}, "notes_on_the_results": {"notes": ["Every transition is moved up by 0.57 eV, which makes the least direct gap 3.29 eV, as in HSE06. The band gap in HSE06 is 2.99 eV, and without phonons nothing is absorbed between the two.", "The transition across r²SCAN+rVV10's least direct gap, at the zone-boundary point k = (1, 0, −0.5), is weak: its Kane energy 2|p|²/m is 0.64 eV, as a mean over polarisations. The first transition at that point whose mean Kane energy is 1 eV or more lies 0.41 eV higher.", "Some polarisation reaches 1 per μm at 3.33 eV, and at 3.57 eV all of them do, a spread of 0.24 eV. The first polarisation lies at 56° from c and the last at 27° from c, 83° apart.", "Up to 10 eV, the mean ε₂, smoothed by 0.1 eV, has peaks of 8.2 at 5.2 eV and 8.0 at 7.5 eV.", "Sunlight (AM1.5G) offers 1.9 mA/cm² above the band gap of 2.99 eV, of which a film 500 nm thick on a mirror, with no reflection at its front, absorbs 0.6 by direct transitions. With only the radiative loss of a perfect absorber with that gap, a film's efficiency would be 1.5%.", "Spin–orbit coupling, which is left out, narrows the least direct gap by 0.19 eV, and may move the onsets by as much."]}, "run_times": {"this_property": ["HSE06 single point with band energies (7 atoms, 72 k-points, bands at 4 k-points): 11 s on 16 vCPUs (AMD EPYC).", "r²SCAN+rVV10 single point with independent-particle optics (7 atoms, 108 k-points, 68 bands, k·p interpolation between the k-points): 41 s on 4 vCPUs (Intel Xeon).", "r²SCAN+rVV10 single point with independent-particle optics (7 atoms, 108 k-points, 1 k-point for the optics, 15 empty bands): 23 s on 4 vCPUs (Intel Xeon).", "Together these used 7.2 vCPU-minutes."]}}